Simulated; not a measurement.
{"formula": "RbKCrO4", "space_group": "P2_1/m", "property": "orbital make-up of the electronic states", "method": {"name": "r²SCAN, with Löwdin's projections of the states", "program": "our DFT code", "known_error": "In our tests on 61 crystals, our DFT code and VASP agreed within 0.05 eV on a centre and 1 point on a share nine times in ten, but another choice of orbitals often changes a share by 10 to 60% of itself, and typically moves a centre by 0.1 eV, or by 0.3 for an early metal's d and 0.7 for a metal's p."}, "notes": ["Our DFT code projects the states on free atoms' orbitals, made orthogonal by Löwdin's method, and our own script averages over energy, so counts and shares are approximate.", "A shell's centre is the mean energy of the middle 80% of its filled states, over all its element's atoms, and its marks are the means around their 10% and 90% points. Its count includes its share of the bonds, so a formally empty shell has one too.", "What a shell has below the lowest energy that is counted, as in the 2s bands of N, O and F, is left out, so its count can be short.", "Energies are from the valence-band top, and states are counted down to −12 eV, or −17 for Rb 4p and K 3p. A shell may have gaps between its marks, so its centre is a mean and needn't be a level. Weight in a distant band can pull a mark far out, and the centre too.", "The shares of the highest filled and the lowest empty state are means over any states that are degenerate with them. Those within 0.3 eV can differ, since a flatter band nearby can outweigh that state.", "The rest of the states lies in shells that aren't named, such as most elements' outer s, or in no orbital, as between the atoms. Most metals' empty p shells aren't projected on, so their neighbours' counts and shares take in part of that weight.", "These states are calculated without spin–orbit coupling, which would split Rb 4p.", "The remaining notes are on the crystal's structure and ground state.", "In a chromate or an alkali metal's vanadate, the gap in r²SCAN can be too wide, as four were by 15 to 23% in our tests."], "structure": {"cell": {"a": 5.435, "b": 5.892, "c": 7.962, "beta": 106.02}, "sites": [["Rb", "2e", 0.175, 0.25, 0.1141], ["K", "2e", 0.7948, 0.25, 0.4867], ["Cr", "2e", 0.3958, 0.25, 0.7324], ["O", "2e", 0.3106, 0.25, 0.515], ["O", "2e", 0.7094, 0.25, 0.8028], ["O", "4f", 0.2779, 0.0228, 0.7991]], "relaxed_in": "r²SCAN", "starting_structure": "a calculated one from the Alexandria database"}, "values": {"filled_shells": {"Rb 4p": {"electrons_per_atom": 6.0, "centre_eV": -8.43, "lower_mark_eV": -8.7, "upper_mark_eV": -8.2}, "K 3p": {"electrons_per_atom": 6.0, "centre_eV": -11.15, "lower_mark_eV": -11.3, "upper_mark_eV": -11.0}, "Cr 3d": {"electrons_per_atom": 3.9, "centre_eV": -3.22, "lower_mark_eV": -3.5, "upper_mark_eV": -3.0}, "O 2p": {"electrons_per_atom": 4.8, "centre_eV": -1.63, "lower_mark_eV": -3.3, "upper_mark_eV": -0.2}}, "shares_within_0.3_eV_of_the_valence_band_top_percent": {"O 2p": 99, "the rest": 1}, "shares_within_0.3_eV_of_the_conduction_band_bottom_percent": {"Cr 3d": 53, "O 2p": 40, "the rest": 7}, "shares_of_the_highest_filled_state_percent": {"O 2p": 99, "the rest": 1}, "shares_of_the_lowest_empty_state_percent": {"Cr 3d": 52, "O 2p": 37, "the rest": 11}}, "ground_state": {"method": "r²SCAN", "program": "our DFT code", "energy_above_hull_meV_per_atom": 22, "magnetic_order": "none"}, "notes_on_the_results": {"notes": ["The highest energy at which Rb 4p holds most of the states is −8.17 eV, and the next band begins 4.55 eV above that. The highest energy at which K 3p holds most of the states is −11.02 eV, and the next band begins 2.30 eV above that."]}, "run_times": {"this_property": ["Our DFT code, r²SCAN single point with density of states (14 atoms, 100 k-points, 880-point k-mesh for the density of states): 34 s on 16 vCPUs (Intel Xeon)."]}}